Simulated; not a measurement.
{"formula": "Mg2Cd3Se5", "space_group": "I-4m2", "property": "surface energy and band edges", "of": {"face": "(0 0 1)", "termination": "half a plane of Cd, with Se at 1.56 Å, Mg at 2.98 Å, Se at 4.40 Å, Cd at 5.96 Å, Se at 7.51 Å and Cd at 9.06 Å beneath it as cut"}, "method": {"name": "r²SCAN+rVV10 on a slab, with HSE06 for the band edges that are marked so", "program": "dft", "known_error": "In our tests on ten faces, ionisation energies were on average 0.4 eV off in HSE06 and 0.8 in r²SCAN, and up to 1.1 and 1.7 too low (MgO), and seven faces' affinities 0.3 and 0.4 eV off on average, and up to 0.9 and 1.2; the surface energy is untested."}, "notes": ["The cut leaves half of one plane on each side, and a face that ends in a whole plane can have very different values.", "The cut breaks 11.0 Cd–Se (2.64 Å) bonds per nm², for the two new faces together.", "The slab is bare and stoichiometric. A learned potential (PET-OMat) chose its cut and starting positions, from which r²SCAN+rVV10 relaxed it, with its middle held. A reconstruction may have been missed.", "The remaining notes are on the crystal's structure and ground state.", "The gap in r²SCAN+rVV10 is typically 20 to 30% too narrow, by our tests."], "caution": "Some of these results are doubtful; see the notes after them.", "structure": {"cell": {"a": 4.272, "c": 30.034}, "sites": [["Mg", "4e", 0, 0, 0.4008], ["Cd", "2a", 0, 0, 0], ["Cd", "4e", 0, 0, 0.1984], ["Se", "2c", 0, 0.5, 0.25], ["Se", "4f", 0, 0.5, 0.0518], ["Se", "4f", 0, 0.5, 0.6466]], "relaxed_in": "r²SCAN+rVV10", "starting_structure": "a calculated one, made by putting other elements into a structure from the Materials Project or the Crystallography Open Database and relaxing it with the learned potential PET-OMat", "slab": {"atoms": 40, "thickness_A": 30.0, "surface_cell": {"a": 6.04, "b": 6.04, "gamma": 90.0}}}, "values": {"surface_energy_J_per_m2": 0.63, "ionisation_energy_eV": 5.99, "electron_affinity_eV": 4.2, "ionisation_energy_hse06_eV": 6.25, "electron_affinity_hse06_eV": 3.99, "gap_at_face_eV": 1.78, "tensile_surface_stress_averaged_over_directions_N_per_m": -0.1, "outer_atoms_move_out_from_slab_middle_A": {"Cd": -1.31}}, "ground_state": {"method": "r²SCAN+rVV10", "program": "dft", "energy_above_hull_meV_per_atom": 12, "magnetic_order": "none"}, "notes_on_the_results": {"notes": ["Relaxing moves Cd atoms by up to 1.3 Å, so the values are of a face that has rearranged, and may no longer end as it was cut.", "Another cut of this face gives 0.61 J/m², as the mean of its two sides."]}, "run_times": {"this_property": ["The learned potential PET-OMat, first guess at the structure, which DFT may not use (10 atoms): 10 s on 4 vCPUs (AMD EPYC).", "The learned potential PET-OMat, screening and relaxations of candidate slabs, 4 runs (at most 128 atoms): from 25 s (1 face) to 4.8 min (14 faces) on 16 vCPUs (Intel Xeon), summing to 6.7 min.", "r²SCAN+rVV10 relaxation in a fixed cell, 8 runs (cell with vacuum): from 19 s (20 atoms, 9 k-points, 5 steps) to 3.3 min (80 atoms, 4 k-points, 5 steps) on 16 vCPUs (AMD EPYC), summing to 8.9 min.", "r²SCAN+rVV10 single point, 15 runs: from 19 s (20 atoms, 16 k-points, cell with vacuum) to 4.5 min (50 atoms, 52 k-points, cell with vacuum) on 16 vCPUs, summing to 21 min.", "r²SCAN+rVV10 single point, 7 runs: from 10 s (10 atoms, 48 k-points) to 42 s (20 atoms, 16 k-points, cell with vacuum) on 4 vCPUs, summing to 2.7 min.", "r²SCAN+rVV10 single point with band energies, 4 runs (cell with vacuum): from 48 s (40 atoms, 16 k-points, bands at 16 k-points) to 3.6 min (80 atoms, 5 k-points, bands at 15 k-points) on 16 vCPUs (AMD EPYC), summing to 8.2 min.", "r²SCAN+rVV10 single point with band energies, 2 runs (10 atoms, bands at 1 k-point): 13 s (25 k-points) and 17 s (49 k-points) on 4 vCPUs (AMD EPYC).", "HSE06 single point (10 atoms, 49 k-points): 24 s on 16 vCPUs (AMD EPYC).", "HSE06 single point (50 atoms, 2 k-points, cell with vacuum): 48 min on 32 vCPUs (AMD EPYC).", "HSE06 single point, 3 runs (cell with vacuum): from 3.6 min (20 atoms, 4 k-points) to 57 min (50 atoms, 3 k-points) on 16 vCPUs (AMD EPYC), summing to 65 min.", "Together these used 55 vCPU-hours.", "These runs were for 6 cuts of its faces together."]}}